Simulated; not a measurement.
{"material": "amorphous In₁₉Ge₁₀S₇₁", "family": "infrared chalcogenide glasses", "design": {"base": "S", "second": "Ge", "second_percent": 10, "third": "In", "third_percent": 19, "fourth": null, "fourth_percent": 0}, "nominal_atomic_percent": {"Ge": 10.0, "In": 19.0, "S": 71.0}, "method": "One cell of this glass, which learned potentials quenched from the melt and DFT then relaxed. One cell's values scatter about the glass's. The melts were cooled under a load, which was chosen to bring six trial glasses near their measured densities. So fast a quench leaves more disorder than a real glass has, and the composition may really crystallise or unmix. VASP then calculated the cells in r²SCAN+rVV10 at one k-point, without spin. A cell counts as relaxed if no force is over 0.15 eV/Å. A learned potential proposes how the ions follow a strain or a field, and directions in which it slides are pinned. That can leave one cell's modulus a fifth too high. The moduli are Voigt's averages, an upper bound. Neighbours are counted within 0.4 Å of the sum of their covalent radii but not across four-membered rings, and their means are over the atoms. The mean bond length averages each kind of bond's median. The formation energy is from the elements' crystals and molecules, whose runs had their own cutoff and k-meshes, with no correction. The electrons' responses are plain r²SCAN's. The spectrum is of independent electrons on a finer mesh, with the empty bands raised by HSE06's shift. Tauc's line is fitted where α is 100,000 to 400,000 per cm. The index is at 1550 nm, from that spectrum alone. The index leaves out the defects' absorption, below the Tauc gap or under 0.25 eV in r²SCAN. A nearly gapless cell's index can be a fifth from the others'.", "check_against_measurements": {"summary": "Against measurements on chalcogenide films and glasses, this method's mean error, and its root-mean-square error in a change, were: density 3% low and 4% (32 cases, and 1 with no value); Young's modulus 14% low and 20% (32 cases); index 7% high and 11% (18 cases); dielectric constant κ 4% high and 24% (8 cases, and 2 with no value); Tauc gap 22% low and 29% (27 cases). Over amorphous materials of all sorts, they were 1% high and 2% for 50 bond lengths, and 1% high and 13% for 53 coordination numbers. Between like materials the Tauc gap did no better than predicting no change. There were too few cases to judge dielectric constant κ. No formation energy or thermal conductivity was compared.", "properties": {"density": {"bar": "met", "least_change_taken_as_resolved": "10%"}, "Young's modulus": {"bar": "missed, with an error in a change of 20%, against a bar of 13% and 44% for predicting no change", "least_change_taken_as_resolved": "22%"}, "refractive index": {"bar": "missed, with an error in a change of 11%, against a bar of 3.5% and 22% for predicting no change", "least_change_taken_as_resolved": "13%"}, "mean bond length": {"bar": "missed, with an error in a change of 2.7% among films, against a bar of 2% and 22% for predicting no change", "least_change_taken_as_resolved": "4%"}, "mean coordination number": {"bar": "missed, with an error in a change of 13% (15% among films), against a bar of 10% and 69% for predicting no change", "least_change_taken_as_resolved": "17%"}}, "failed": {"Tauc gap, between like materials": "an error in a change of 29%, against a bar of 9% and 24% for predicting no change"}}, "atoms_in_the_cell": {"Ge": 10, "In": 18, "S": 69}, "density_g_per_cm3": 3.406, "youngs_modulus_gpa": 27.758, "mean_coordination": 2.99, "mean_bond_length_angstrom": 2.409, "formation_energy_ev_per_atom": -0.33, "bulk_modulus_gpa": 22.398, "shear_modulus_gpa": 10.73, "failures": [], "structure_from_the_learned_potential": {"cubic_cell_side_angstrom": 13.459, "positions_angstrom": {"Ge": [[6.396, 10.76, 11.373], [12.613, 11.777, 5.035], [2.519, 4.069, 6.717], [11.273, 6.417, 5.138], [2.612, 4.079, 3.149], [5.773, 12.044, 5.791], [5.29, 10.165, 2.991], [7.229, 2.786, 0.046], [13.371, 3.075, 8.92], [11.607, 7.382, 0.535]], "In": [[13.453, 8.834, 3.506], [10.283, 6.993, 8.206], [4.171, 7.649, 10.592], [7.332, 10.157, 8.167], [8.856, 5.915, 1.678], [13.266, 7.98, 10.981], [9.551, 3.472, 5.755], [10.237, 11.276, 10.995], [11.246, 0.215, 8.291], [6.069, 5.653, 7.452], [9.069, 3.253, 9.588], [1.841, 6.181, 0.741], [6.19, 4.172, 3.506], [6.757, 4.938, 11.375], [11.908, 10.124, 7.753], [12.658, 4.326, 12.22], [5.924, 7.363, 0.832], [7.419, 0.63, 10.826]], "S": [[1.915, 0.472, 0.952], [4.443, 10.5, 6.854], [11.495, 5.149, 0.747], [1.296, 9.892, 11.525], [4.89, 5.454, 9.724], [9.878, 0.297, 10.593], [4.331, 2.663, 3.191], [10.162, 5.051, 3.796], [6.583, 2.687, 9.781], [0.527, 1.528, 10.44], [7.795, 11.34, 6.023], [6.388, 8.809, 10.26], [7.052, 3.894, 5.879], [12.371, 11.766, 9.608], [11.017, 7.927, 11.938], [1.343, 3.47, 4.931], [3.159, 6.21, 2.912], [4.436, 10.985, 12.521], [6.695, 6.529, 3.032], [3.821, 7.608, 13.052], [6.968, 0.621, 13.271], [8.161, 3.356, 2.004], [5.188, 12.259, 3.656], [1.944, 13.181, 4.062], [9.579, 9.594, 9.061], [1.065, 5.956, 11.72], [6.282, 12.153, 9.617], [7.824, 6.783, 12.852], [3.79, 12.863, 11.967], [5.398, 3.97, 13.237], [10.165, 8.078, 2.0], [8.95, 3.562, 12.177], [11.293, 4.951, 6.856], [10.191, 8.177, 5.966], [11.441, 11.053, 13.268], [8.208, 10.929, 12.532], [8.325, 5.705, 9.04], [1.915, 12.299, 2.203], [0.031, 0.308, 4.412], [3.887, 5.678, 6.15], [9.4, 12.658, 2.422], [12.63, 7.81, 8.577], [1.989, 10.253, 9.644], [2.285, 9.684, 4.121], [1.18, 4.831, 8.37], [10.797, 12.055, 6.312], [6.855, 9.659, 1.676], [3.384, 9.28, 2.417], [2.549, 8.418, 8.923], [4.946, 8.88, 5.692], [12.999, 1.7, 7.286], [12.855, 12.404, 13.246], [1.278, 3.823, 1.396], [3.835, 0.581, 0.191], [5.586, 0.611, 6.649], [6.682, 8.051, 6.5], [10.028, 0.335, 0.691], [13.362, 6.689, 4.601], [11.617, 4.143, 9.96], [0.227, 8.195, 0.991], [3.326, 2.358, 8.046], [11.956, 0.718, 0.763], [3.501, 0.707, 6.947], [9.301, 1.776, 7.632], [11.937, 10.701, 3.244], [0.838, 2.443, 12.229], [0.469, 10.498, 6.256], [8.76, 0.577, 3.724], [10.458, 1.573, 4.263]]}}, "structure_relaxed_by_dft": {"cubic_cell_side_angstrom": 13.463, "positions_angstrom": {"Ge": [[6.347, 10.7, 11.302], [12.595, 11.845, 5.133], [2.503, 3.985, 6.583], [11.29, 6.435, 5.13], [2.679, 3.922, 3.083], [5.802, 11.979, 5.713], [5.297, 10.102, 2.933], [7.303, 2.849, 13.441], [0.191, 3.119, 9.29], [11.687, 7.467, 0.71]], "In": [[0.025, 8.98, 3.735], [10.271, 6.937, 8.22], [4.036, 7.64, 10.415], [7.23, 10.071, 8.051], [8.862, 5.997, 1.633], [13.386, 8.309, 10.878], [9.504, 3.519, 5.784], [10.14, 11.165, 10.931], [11.343, 0.165, 8.522], [5.949, 5.594, 7.358], [8.978, 3.201, 9.563], [1.833, 6.45, 0.453], [6.239, 4.166, 3.418], [6.77, 5.018, 11.277], [11.733, 9.999, 7.662], [12.289, 5.135, 12.027], [5.929, 7.374, 0.746], [7.393, 0.567, 10.821]], "S": [[1.931, 0.4, 0.902], [4.505, 10.418, 6.82], [11.667, 5.234, 0.951], [1.385, 10.179, 11.648], [4.791, 5.4, 9.65], [9.9, 0.232, 10.683], [4.387, 2.553, 3.131], [10.042, 5.154, 3.817], [6.517, 2.638, 9.801], [1.145, 2.126, 11.187], [7.824, 11.251, 5.904], [6.303, 8.752, 10.167], [6.983, 3.783, 5.837], [12.334, 11.461, 9.689], [11.191, 7.622, 11.949], [1.288, 3.369, 4.761], [3.028, 6.029, 2.67], [4.471, 10.998, 12.534], [6.621, 6.564, 2.996], [3.846, 7.745, 12.926], [7.048, 0.667, 13.292], [8.245, 3.416, 1.94], [5.109, 12.191, 3.614], [1.955, 13.19, 4.111], [9.472, 9.491, 9.018], [1.094, 6.127, 11.486], [6.262, 12.117, 9.569], [7.879, 6.833, 12.78], [3.894, 12.899, 11.963], [5.462, 4.039, 13.208], [10.104, 8.233, 1.97], [9.027, 3.611, 12.117], [11.338, 4.94, 6.83], [10.223, 8.212, 5.982], [11.261, 10.82, 13.356], [8.165, 10.847, 12.485], [8.276, 5.646, 8.983], [1.811, 12.322, 2.255], [0.076, 0.352, 4.621], [3.839, 5.594, 5.925], [9.17, 12.642, 2.577], [12.614, 7.729, 8.583], [2.152, 10.582, 9.798], [2.392, 9.666, 4.096], [1.232, 4.831, 8.254], [10.8, 12.181, 6.442], [6.889, 9.657, 1.619], [3.39, 9.212, 2.346], [2.369, 8.735, 8.932], [4.943, 8.803, 5.619], [13.455, 1.393, 7.972], [12.73, 12.08, 0.022], [1.784, 3.862, 0.632], [3.869, 0.547, 0.227], [5.636, 0.504, 6.664], [6.682, 7.952, 6.431], [9.95, 0.19, 0.837], [13.338, 6.65, 4.431], [11.666, 3.956, 9.971], [0.25, 8.396, 1.031], [3.366, 2.342, 7.933], [11.903, 0.358, 0.992], [3.549, 0.598, 6.971], [9.458, 1.764, 7.648], [11.838, 10.758, 3.368], [0.341, 2.886, 12.912], [0.391, 10.407, 6.259], [8.635, 0.674, 3.788], [10.366, 1.547, 4.313]]}}, "run_times": ["melt and quench on a learned NEP in LAMMPS, and an anneal on PET-MAD-S 1.6, 6 runs (97 to 103 atoms): 831 to 1,200 s each on 4 vCPUs (AMD EPYC, Intel Xeon).", "r²SCAN+rVV10 relaxation in VASP, 6 runs (97 to 103 atoms): 806 to 2,876 s each on 16 vCPUs (AMD EPYC, Intel Xeon).", "a step, with no result, 4 runs: 72 to 5,612 s each on 16 vCPUs (AMD EPYC, Intel Xeon).", "r²SCAN+rVV10 elastic constants in VASP, 6 runs (97 to 103 atoms): 689 to 1,601 s each on 16 vCPUs (AMD EPYC, Intel Xeon).", "HSE06 levels in VASP, 4 runs (97 to 103 atoms): 122 to 1,527 s each on 16 vCPUs (AMD EPYC, Intel Xeon).", "r²SCAN optical spectrum in VASP, 4 runs (97 to 103 atoms): 844 to 901 s each on 16 vCPUs (AMD EPYC)."]}